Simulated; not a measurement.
{"formula": "LaTaSi3", "space_group": "P6_3/mmc", "property": "optical response and colour of a metal", "method": {"name": "r²SCAN", "program": "dft", "known_error": "In our tests on 21 metals, its reflectance near 633 nm missed the measured one by 4 percentage points in the median, but by 19 to 28 in copper, TiN and AuAl₂, and in an earlier test by 38 in VN."}, "notes": ["The spectrum is that of independent particles, without local fields or spin–orbit coupling. The free electrons' damping isn't calculated, but taken as 0.1 eV. The transitions between bands are smeared by 0.1 eV, and their lifetimes, which would smooth peaks and dips, are left out.", "A reflectance is a flat surface's at normal incidence, and the colour is that of its mirror reflection in daylight. They and ε are means over polarisations. The film is free-standing and has that mean ε, and the sunlight is AM1.5G. The sphere is far smaller than the wavelength, and a value for a range is a mean over photon energy.", "r²SCAN misplaces the f levels of La, so the transitions from or to them are unreliable.", "The lowest plasmon is taken as the first energy at which ε₁ rises through zero with an ε₂ under 2, or under 5 if that zero is sharp. The strongest peak of energy loss can lie far higher. Over 8 eV ε₁ often grazes zero, so the plasmon can be many eV wide, and another zero could have counted. Its energy hasn't been tested against measurement."], "structure": {"cell": {"a": 6.206, "c": 5.812}, "sites": [["La", "2c", "1/3", "2/3", 0.25], ["Ta", "2a", 0, 0, 0], ["Si", "6h", 0.7962, 0.5924, 0.25]], "relaxed_in": "r²SCAN", "starting_structure": "a calculated one from the Alexandria database"}, "values": {"unscreened_plasma_energy_of_free_electrons_eV": 3.28, "least_unscreened_plasma_energy_over_polarisations_eV": 3.03, "polarisation_of_plasmon_and_onset": "along c", "lowest_plasmon_eV": 16.3, "interband_onset_eV": null, "reflectance_percent": {"450 nm": 48, "550 nm": 50, "633 nm": 50, "650 nm": 50}, "permittivity_at_633_nm": {"ε1": 11, "ε2": 21}, "interband_ε2": {"0.5 eV": 27, "0.75 eV": 30, "1 eV": 15, "1.25 eV": 13, "1.5 eV": 17, "2 eV": 21, "3 eV": 22, "5 eV": 13}, "colour_CIELAB": {"L*": 76, "a*": -1, "b*": 1, "C*": 2}, "sunlight_absorbed_by_an_opaque_piece_percent": 50, "daylight_through_a_10_nm_film_percent": 21, "width_of_hyperbolic_range_eV": 0.0, "absorption_of_a_small_sphere_in_water_um2_per_um3": {"400 to 700 nm": 9.7, "700 to 1350 nm": 4.7}, "mean_interband_ε2_from_800_to_2500_nm": 20}, "ground_state": {"method": "r²SCAN", "program": "dft", "energy_above_hull_meV_per_atom": 15, "magnetic_order": "none"}, "notes_on_the_results": {"notes": ["The free electrons' plasma energy is 3.28 eV (3.0 across c and 3.7 along c). The plasmon is given for light polarised along c, where the crystal conducts best. That polarisation's ε₁ first rises through zero at 1.13 eV, but with an ε₂ of 8.6 that is too damped to count as a plasmon. The lowest zero that is sharp, or has little loss, is the plasmon at 16.30 eV.", "Up to 8 eV, the mean ε₂ of the transitions between bands has a local peak of 23 at 3.2 eV. For light polarised along c, the ε₂ of the transitions between bands is already over 1 at 0.3 eV, the lowest energy that is looked at, so no onset is given. A clear window, in which it stays under 1 just above the plasmon, is looked for only where the plasmon lies under 5 eV.", "Between 0.5 and 5 eV, a small sphere of it in water absorbs with its most prominent peak at 1.11 eV, where its cross-section for each volume is 6.8 μm² per μm³ and ε is −1.2 + 9.2i for the polarisation that absorbs most. By 5 eV that cross-section has risen further, to 41. The sphere's plasmon needs ε₁ near −3.5 and a small ε₂.", "From 0.70 eV to 1.12 eV, ε₁ is negative for one polarisation and positive for another, and that is the widest of several such stretches. But to count as hyperbolic it has to be larger in size than ε₂ in both, and no such range is 0.05 eV wide. Within that stretch it comes nearest at 1.04 eV, where ε is 8.6 + 17i across c and −6.0 + 12i along c."]}, "run_times": {"this_property": ["r²SCAN single point with independent-particle optics (10 atoms, 392 k-points, 91 empty bands, k·p interpolation between the k-points): 11 min on 4 vCPUs (AMD EPYC)."]}}